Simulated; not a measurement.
{"formula": "Ti4In3Ga", "space_group": "P4/mmm", "property": "magnetic ground state among collinear orders", "method": {"name": "r²SCAN", "program": "dft", "known_error": "On metals with no moment on V to Ni or in an f shell in our tests, it told rightly whether a magnet has a net moment or is an antiferromagnet in 4 of 7, gave moments to 7 of 18 that have no magnetic order, and made weak magnets' moments several times too large. Its competing phases and elements may have used any of our builds. Put on one zero, their energies agreed within 0.13 meV per atom in nine of ten, but about one magnetic run in fifty ended in another state."}, "notes": ["The moments are spins alone, and a site's is that within a sphere whose radius is about 0.4 of its atom's shortest bond.", "A label such as Ti1 counts that element's sites, in the structure's order."], "caution": "Some of these results are doubtful; see the notes after them.", "values": {"magnetic_order": "antiferromagnetic", "kind_of_order_is_decided_in_this_method": true, "net_moment_μB_per_formula_unit": 0.0, "site_moments_μB": {"Ti1": [0.9, -0.9]}, "list_of_orders": [{"order": "parallel spins", "energy_meV_per_magnetic_atom": -21}, {"order": "the ground state's order (spins opposed in half of the Ti1–Ti1 pairs at 2.94 Å and all at 4.28 Å)", "energy_meV_per_magnetic_atom": -17.7}, {"order": "spins opposed in all of the Ti1–Ti1 pairs at 2.94 Å, all of the Ti2–Ti2 pairs at 3.66 Å and all of the Ti1–Ti1 pairs at 4.28 Å", "energy_meV_per_magnetic_atom": -15.4}, {"order": "no moments", "energy_meV_per_magnetic_atom": 0}]}, "structure": {"cell": {"a": 2.937, "c": 16.887}, "sites": [["Ti", "2g", 0, 0, 0.13], ["Ti", "2g", 0, 0, 0.3916], ["In", "1c", 0.5, 0.5, 0], ["In", "2h", 0.5, 0.5, 0.2606], ["Ga", "1d", 0.5, 0.5, 0.5]], "relaxed_in": "r²SCAN", "starting_structure": "a calculated one from the Alexandria database"}, "ground_state": {"method": "r²SCAN", "program": "dft", "energy_above_hull_meV_per_atom": 18}, "notes_on_the_results": {"notes": ["By their coarse meshes of k-points, the list's energies can be several meV off.", "Spins are opposed in half of the Ti1–Ti1 pairs at 2.94 Å and in all at 4.15 Å. The spins form (102) layers 1.4 Å apart, two up and two down. Only some starts reach its moments, and DFT often gives such a metal moments that the real one lacks, so this one's may not be real.", "This is the lowest state found from 28 collinear starts. The list's distances and energies, per magnetic atom, are from rougher runs with fewer k-points, on the structure relaxed from parallel spins. With the two compared states relaxed and with the full k-points, this state lies 10.7 meV per magnetic atom below parallel spins. The list leaves out further states, from −14.9 up. The atoms that count as magnetic here are half of the Ti.", "In its magnetic order, a distortion strains the crystal by up to 0.5%, which is averaged out in the structure that is given."]}}